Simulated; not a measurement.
{"formula": "KNaMg2Si4O10F2", "space_group": "C2/m", "property": "effective masses", "method": {"name": "r²SCAN without spin–orbit coupling or phonons, as the bare bands' conductivity masses, averaged over each edge's carriers at 300 K", "program": "The DFT code and BoltzTraP2 26.3.1", "known_error": "We have no test on bands as narrow as its holes', whose masses depend strongly on the functional, and whose real carriers often hop as small polarons, while in our tests the electrons' masses of 12 semiconductors were 8% off HSE06's."}, "notes": ["A carrier's mass is the harmonic mean over directions.", "The distance to the next band is the least at one k-point, among the states within 0.1 eV of the edge.", "Values are capped at 50 mₑ. A heavier mass is only rough, and the interpolation's noise can make it far too light.", "The remaining notes are on the crystal's structure and ground state.", "The gap in r²SCAN is typically 20 to 30% too narrow, by our tests."], "structure": {"cell": {"a": 5.291, "b": 9.079, "c": 10.238, "beta": 101.25}, "sites": [["K", "2a", 0, 0, 0], ["Na", "2d", 0, 0.5, 0.5], ["Mg", "4h", 0, 0.1659, 0.5], ["Si", "8j", 0.0816, 0.33, 0.2259], ["O", "4i", 0.447, 0, 0.8307], ["O", "8j", 0.1407, 0.3187, 0.3833], ["O", "8j", 0.1909, 0.2473, 0.8403], ["F", "4i", 0.0945, 0, 0.3913]], "relaxed_in": "r²SCAN", "starting_structure": "a calculated one from the Materials Project"}, "values": {"electron_mass_mₑ": 0.51, "electron_masses_by_direction_mₑ": {"along a": 0.48, "along b": 0.49, "normal to the ab plane": 0.56}, "electron_density_of_states_mass_mₑ": 0.5, "effective_density_of_conduction_states_at_300_K_per_cm3": 9e+18, "conduction_bottom_at": "Γ", "distance_to_the_next_conduction_band_eV": 1.31, "hole_mass_mₑ": 11, "hole_masses_by_direction_mₑ": {"at 2° from a": 4.0, "along b": "over 50", "at 2° from the normal to the ab plane": "over 50"}, "hole_density_of_states_mass_mₑ": 10, "effective_density_of_valence_states_at_300_K_per_cm3": 8.5e+20, "valence_top_at": "Γ", "distance_to_the_next_valence_band_eV": 0.08}, "ground_state": {"method": "r²SCAN", "program": "dft", "energy_above_hull_meV_per_atom": 0, "magnetic_order": "none"}, "notes_on_the_results": {"notes": ["Holes, whose edge lies at Γ: 3.95 mₑ at 2° from a, 71 along b and 81 at 2° from the normal to the ab plane, with a harmonic mean of 10.7. Their density-of-states mass, with all bands and valleys, is 10.4 mₑ. At the edge's own wavevector, the next band lies 0.16 eV lower. Among the states within 0.1 eV of the edge, that vertical distance falls to about 0.08 eV."]}, "run_times": {"this_property": ["r²SCAN single point with band energies, 5 runs (20 atoms, 45 k-points): from 9 s (bands at 78 k-points) to 22 s (bands at 320 k-points) on 16 vCPUs (AMD EPYC), summing to 70 s.", "BoltzTraP2, band interpolation and Boltzmann transport (20 atoms, 9 bands, 304 irreducible k-points): 6 s on 4 vCPUs (AMD EPYC).", "Together these used 19 vCPU-minutes."]}}